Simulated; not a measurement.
{"formula": "CH2CoO3", "space_group": "R-3", "property": "refractive index and optical absorption", "method": {"name": "r²SCAN+U+rVV10 by independent particles, moved to HSE06's gap, without excitons, local fields, phonons or spin–orbit coupling", "program": "dft", "known_error": "We have no test on magnets, and in our tests on 54 other crystals with direct gaps over 1.2 eV, it missed the refractive index measured below the gap by 3% on average."}, "notes": ["In a magnet one shift for all transitions is crude, and those within an ion's own shell, which colour many such crystals, are missing.", "The onsets share the error of HSE06's gap. In our tests on 44 magnetic insulators of 3d metals, HSE06 missed the measured gap, mostly an edge of absorption, by 0.7 eV on average, and was usually too wide.", "Coordinates of k are in the reciprocal axes of the conventional cell.", "The remaining notes are on the crystal's structure and ground state.", "In our tests on oxides, the gap in r²SCAN with a U missed measured ones by 0.5 eV on average, and was about as often too wide as too narrow.", "r²SCAN+U+rVV10 can choose the wrong magnetic order, or give one to a crystal that really has none."], "caution": "Some of these results are doubtful; see the notes after them.", "structure": {"cell": {"a": 11.57, "c": 11.535}, "sites": [["Co", "18f", 0.0579, 0.2121, 0.4127], ["H", "18f", 0.0763, 0.8775, 0.8359], ["H", "18f", 0.0643, 0.2518, 0.6401], ["C", "18f", 0.0045, 0.2276, 0.1589], ["O", "18f", 0.0007, 0.298, 0.0787], ["O", "18f", 0.0484, 0.1761, 0.5924], ["O", "18f", 0.0673, 0.4946, 0.903]], "relaxed_in": "r²SCAN+U+rVV10 (U = 2.3 eV on Co)", "starting_structure": "a measured one from the Crystallography Open Database"}, "values": {"refractive_index_at_long_wavelengths": 1.62, "electronic_permittivity": 2.63, "refractive_index_at_589_nm": 1.64, "refractive_index_at_589_nm_by_polarisation": {"across c": 1.62, "along c": 1.68}, "birefringence_at_long_wavelengths": 0.052, "birefringence_at_589_nm": 0.056, "abbe_number": 42, "onset_of_direct_absorption_at_1_per_μm_eV": 4.58, "onset_above_band_gap_eV": 0.19, "onset_of_direct_absorption_at_10_per_μm_eV": 6.09, "direct_absorption_at_589_nm_per_μm": 0, "efficiency_of_an_ideal_solar_cell_0.5_μm_thick_by_direct_absorption_percent": 0.0}, "ground_state": {"method": "r²SCAN+U+rVV10", "program": "dft", "energy_above_hull_meV_per_atom": 87, "magnetic_order": "ferrimagnetic", "kind_of_order_is_decided_in_this_method": false}, "notes_on_the_results": {"notes": ["Every transition is moved up by 1.02 eV, which makes the least direct gap 4.41 eV, as in HSE06. The band gap in HSE06 is 4.39 eV, and without phonons nothing is absorbed between the two.", "The transition across r²SCAN+U+rVV10's least direct gap, at the zone-boundary point k = (0, 1, 0.5), is forbidden or nearly so: its Kane energy 2|p|²/m is under 0.01 eV. The first transition at that point whose mean Kane energy is 1 eV or more lies 2.96 eV higher.", "Some polarisation reaches 1 per μm at 4.51 eV, and at 4.73 eV all of them do, a spread of 0.22 eV. By axis, it is first reached at 4.58 eV across c and 4.59 eV along c. In between, the strongest absorption falls back to 1.9 per μm, at 4.68 eV.", "Up to 11 eV, the mean ε₂, smoothed, has a peak of 2.8 at 8.1 eV.", "The order of its spins splits polarisations that the given structure makes alike, so the spread of the onsets is unsure, and the birefringence may owe something to that order.", "The remaining notes are on the crystal's structure and ground state.", "The lowest calculated mixture of competing phases rests on the fitted energy of Co, with which that metal's compounds are usually off by 0.1 eV for each of its atoms, and seldom by over 0.3. Alloys and other metal-rich compounds of Co are left out in r²SCAN+U+rVV10, and one of them might lower the mixture.", "The magnetic order is undecided, since the lowest states are too close to rank with confidence."]}, "run_times": {"this_property": ["HSE06 single point with band energies (42 atoms, 3×3×3 k-mesh, bands at 7 k-points, spin-polarised): 1.9 min on 32 vCPUs (AMD EPYC).", "r²SCAN+U+rVV10 single point with independent-particle optics, 2 runs (42 atoms, 100 k-points, spin-polarised): 6.9 min (1 k-point for the optics, 90 empty bands) and 34 min (136 empty bands) on 16 vCPUs (AMD EPYC).", "Together these used 12 vCPU-hours."]}}